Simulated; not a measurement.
{"formula": "InSe", "space_group": "C2/m", "property": "point defect", "of": {"defect": "N on Se's site"}, "method": {"name": "r²SCAN+rVV10 supercell at one k-point, searched from several starting structures in PBEsol, corrected for its size, and set against HSE06's band edges", "program": "VASP 6.6.1, with our DFT code for the band edges and the permittivity, and pydefect 0.10.1 for the correction", "known_error": "Twenty-four acceptors' levels were 0.26 eV from measured ones on average, and mostly too deep; formation energies were 0.5 eV off for Schottky and Frenkel pairs, nearly all in halides, and a like calculation of neutral oxygen vacancies was 0.8 eV off."}, "notes": ["Charges from +3 to −1 were calculated, in a supercell of 48 atoms whose images lie 11.1 Å apart. There, at one mean-value k-point, away from Γ, VASP relaxed 14 defect structures with PBEsol, and then, with r²SCAN+rVV10, the best at each charge that the defect held. A relaxation stops, often at its first step in the second functional, once it is predicted to gain under 4 meV more in the first or 8 meV in the second, and that gain is counted. One that runs out of steps may have up to 50 meV left. The size correction (after Kumagai and Oba) uses a static permittivity of 11 to 20 by axis.", "N₂ is taken as no richer than at 1000 K and 1 bar, and all else is at 0 K.", "Only the nearest neighbours are listed, so longer bonds may be left out.", "The remaining notes are on the crystal's structure and ground state.", "The gap in r²SCAN+rVV10 is typically 20 to 30% too narrow, by our tests."], "caution": "Some of these results are doubtful; see the notes after them.", "values": {"host_band_gap_eV": 1.58, "stable_charges": [0, -1], "transition_levels": [{"charges": "0/-1", "above_valence_band_eV": 0.32, "below_conduction_band_eV": 1.26}], "formation_energy_with_fermi_level_at_valence_band_top_eV": {"+2": 3.11, "+1": 3.0, "0": 2.85, "-1": 3.17}, "formation_energy_with_fermi_level_in_mid_gap_eV": 2.38, "growth_for_these_energies": {"favours_the_defect": "most", "chemical_potentials_from_elements_at_0_K_eV": {"N": -1.03, "Se": -1.26}, "in_equilibrium_with": ["N₂ gas at 1000 K and 1 bar", "solid In₄Se₃ from the Materials Project"]}, "unpaired_electrons": {"0": 1, "-1": 0}, "capture_of_a_carrier": {"charge_before": 0, "captures": "electron", "zero_phonon_line_eV": 1.26, "relaxation_energy_eV": 0.44, "mean_phonon_energy_meV": 20, "huang_rhys_factor": 21.6, "classical_barrier_to_nonradiative_capture_eV": 0.38, "emission_peak_if_radiative_eV": 0.82, "emission_width_at_300_K_eV": 0.36}}, "structure": {"cell": {"a": 11.752, "b": 4.106, "c": 4.711, "beta": 110.35}, "sites": [["In", "4i", 0.1131, 0, 0.4644], ["Se", "4i", 0.3424, 0, 0.8506]], "relaxed_in": "r²SCAN+rVV10", "starting_structure": "a calculated one from the Materials Project"}, "ground_state": {"method": "r²SCAN+rVV10", "program": "our DFT code", "energy_above_hull_meV_per_atom": 14, "magnetic_order": "none"}, "notes_on_the_results": {"notes": ["Aligned by the mean electrostatic potential, HSE06's valence-band top lies 0.17 eV below r²SCAN+rVV10's, and its conduction-band bottom 0.15 eV above r²SCAN+rVV10's, whose gap is 1.26 eV with the supercell's settings. Unless it is said below, a deep level stays put while those edges move, so its depth changes by that edge's shift.", "No positive state was found to be stable in the gap (though the crossing (+1/0) lies only 0.15 eV inside the valence band).", "At a charge of −1, it has 3 In at 2.15 Å, where Se had 3 In at 2.68 Å, and lies 0.4 Å off the site. At a charge of 0, with one unpaired electron and 75% of the atoms' spin on one N, it has 3 In at 2.19 Å, where Se had 3 In at 2.68 Å, and lies 0.8 Å off the site.", "At a charge of +1 it or the atoms near it can rearrange, but the best such structure that was found misses being stable by 0.15 eV where it comes nearest: it has 1 Se at 1.93 Å and 2 In at 2.19 Å, where Se had 3 In at 2.68 Å (of which 1 In is now 3.90 Å away), and lies 0.9 Å off the site, and one Se atom has moved 0.8 Å towards the defect's site.", "At a charge of 0 the defect can capture an electron from the conduction-band bottom, which frees 1.26 eV. The atoms then move, by 4.0 amu^½ Å in mass-weighted distance, and give 0.44 eV to phonons, so the emission peaks at 0.82 eV. Of that relaxation, 0.08 eV is the correction for the cell's size, mostly for the ions' polarisation beyond it. The motion and its forces are only those within the cell. By the forces that set off that motion, the phonons' mean energy is 20 meV, and so the Huang–Rhys factor is 22. That makes the band 0.22 eV wide at half its height in the cold, and 0.36 eV at 300 K. The two states' parabolas cross 0.38 eV up, which is the classical barrier to capture without light. Any error in HSE06's gap passes into these energies. Stiff modes rule the phonons' mean energy, so the Huang–Rhys factor is a lower bound. In our tests in GaN, this method's emission peaks were 0.15 to 0.9 eV too low.", "These numbers aren't settled, and are only for information. With the Fermi level at the valence-band top, the formation energy came out at 3.84 eV at a charge of +3.", "The remaining notes are on the crystal's structure and ground state.", "The crystal lies 14 meV per atom above another structure of this formula, one from the Materials Project in space group R3m."]}, "run_times": {"this_property": ["Our DFT code, r²SCAN single point, 2 runs (4 atoms): 6 s (100 k-points) and 10 s (360 k-points) on 4 vCPUs (AMD EPYC).", "Our DFT code, r²SCAN single point with band energies, 5 runs (4 atoms): from 6 s (100 k-points, bands at 11 k-points) to 10 s (100 k-points, bands at 156 k-points) on 4 vCPUs (AMD EPYC), summing to 38 s.", "Our DFT code, HSE06 single point with band energies (4 atoms, 147 k-points, bands at 8 k-points): 80 s on 16 vCPUs (AMD EPYC).", "Our DFT code, r²SCAN DFPT Γ-point phonons, permittivity and Born charges with their ground state (4 atoms, 147 k-points, 784-point k-mesh for the density and further k-points of its own for the field's response): 34 s on 16 vCPUs (AMD EPYC).", "pydefect, finite-size charge corrections, 34 runs: 2 to 3 s each on 4 vCPUs, summing to 80 s.", "Its runs, timed or not, include those on the perfect crystal, and any on an element, but not those behind its hull of competing phases."]}}